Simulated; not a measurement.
{"formula": "YbHgSn", "space_group": "P6_3mc", "property": "surface energy and work function", "of": {"face": "(1 0 -1 0)", "termination": "HgSn, with 2 Yb at 1.39 Å beneath it as cut"}, "method": {"name": "r²SCAN on a slab", "program": "dft", "known_error": "In our r²SCAN tests, work functions were 0.2 eV too low on average and up to 0.7 (37 faces of 16 crystals), and five elements' mean surface energies within 21% of measurement; compounds' are untested."}, "notes": ["The surface stress is rough: in our test on one face of a metal, it went from 0.8 to 1.9 N/m with the mesh and the thickness.", "The slab is bare and stoichiometric. A learned potential (PET-OMat) chose its cut and starting positions, from which r²SCAN relaxed it. A reconstruction may have been missed, and no other thickness was tried.", "The values leave out spin–orbit coupling.", "The remaining notes are on the crystal's structure and ground state.", "r²SCAN binds trivalent Yb too weakly, by about 0.6 eV for each Yb atom beyond its usual error, and divalent YbCl₂ by 0.4, in our tests against measurement. It also puts Yb's filled 4f levels too high, which narrows the gap of a compound of divalent Yb or closes it."], "caution": "The crystal's structure or ground state is in some doubt; see the notes after the results.", "structure": {"cell": {"a": 4.826, "c": 7.649}, "sites": [["Yb", "2a", 0, 0, 0], ["Hg", "2b", "1/3", "2/3", 0.1843], ["Sn", "2b", "1/3", "2/3", 0.7825]], "relaxed_in": "r²SCAN", "starting_structure": "a calculated one from the Materials Project", "slab": {"atoms": 24, "thickness_A": 16.7, "surface_cell": {"a": 4.83, "b": 7.65, "gamma": 90.0}}}, "values": {"surface_energy_J_per_m2": 0.96, "work_function_eV": 4.43, "tensile_surface_stress_averaged_over_directions_N_per_m": 1.9, "outer_atoms_move_out_from_slab_middle_A": {"Hg": 0.08, "Sn": 0.14}}, "ground_state": {"method": "r²SCAN", "program": "dft", "energy_above_hull_meV_per_atom": 0, "magnetic_order": "none"}, "notes_on_the_results": {"notes": ["The cut breaks 10.8 Hg–Sn (2.89 Å), 10.8 Yb–Hg (3.12 to 3.69 Å) and 10.8 Yb–Sn (3.25 to 3.53 Å) bonds per nm², for the two new faces together.", "The remaining notes are on the crystal's structure and ground state.", "Learned potentials relaxed some other structures of this formula and put them higher, and DFT didn't calculate them, so one may still be lower.", "Spin–orbit coupling takes the ground state's density of states at the Fermi level from 0.23 to 0.44 per eV per atom."]}, "run_times": {"this_property": ["The learned potential PET-OMat, first guess at the structure, which DFT may not use (6 atoms): 10 s on 4 vCPUs (AMD EPYC).", "The learned potential PET-OMat, screening and relaxations of candidate slabs, 3 runs (at most 112 atoms): from 48 s (1 face) to 4.4 min (12 faces) on 16 vCPUs (AMD EPYC), summing to 7.2 min.", "r²SCAN relaxation in a fixed cell, 4 runs (cell with vacuum): from 18 s (12 atoms, 64 k-points, 6 steps) to 2.2 min (24 atoms, 40 k-points, 7 steps) on 16 vCPUs (AMD EPYC), summing to 5.1 min.", "r²SCAN single point, 4 runs: from 42 s (12 atoms, 756 k-points) to 79 s (24 atoms, 84 k-points, cell with vacuum) on 16 vCPUs (AMD EPYC), summing to 4.3 min.", "r²SCAN single point, 4 runs: from 32 s (6 atoms, 1,296 k-points) to 1.9 min (6 atoms, 1,512 k-points) on 4 vCPUs (AMD EPYC), summing to 5.3 min.", "Together these used 4.8 vCPU-hours.", "These runs were for 4 cuts of its faces together."]}}